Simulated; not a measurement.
{"formula": "Y2S3", "space_group": "P2_1/m", "property": "relaxed structure and ground state", "method": {"name": "HSEsol", "program": "dft", "in_general": "The crystal is relaxed with density functional theory in a plane-wave PAW code, using HSEsol, a hybrid of PBEsol with a quarter of exact exchange at short range, with spin. DFT starts from a learned potential's guess (PET-MAD or PET-OMat) where that lies near the starting structure, and from the starting structure too where the guess goes far. A few collinear magnetic orders are tried wherever a moment survives, and the relaxation keeps the starting symmetry unless such an order lowers it. All this is at 0 K, for perfectly ordered crystals, without zero-point energy, spin–orbit coupling, a Hubbard U or long-range dispersion forces. Here r²SCAN relaxes each crystal first and searches its magnetic orders. HSEsol then relaxes it again on a coarser k-mesh, and its energy is corrected to the usual mesh by the change that r²SCAN shows between the two. In HSE06, where we tested it, that leaves an error of about 2 meV per atom in an insulator, and up to 20 in a metal. Where both functionals give a crystal no moments and a gap of over 0.15 eV, and r²SCAN shows that the coarser mesh displaces its structure, that is corrected in the same way.", "caveats": ["HSEsol keeps HSE06's screening length, which HSE06's authors chose partly by its agreement with 13 solids' measured band gaps, and this crystal may have been among them."]}, "structure": {"cell": {"a": 10.107, "b": 3.991, "c": 17.411, "beta": 98.69}, "sites": [["Y", "2e", 0.0142, 0.25, 0.1016], ["Y", "2e", 0.3106, 0.25, 0.4792], ["Y", "2e", 0.3126, 0.25, 0.7796], ["Y", "2e", 0.3754, 0.25, 0.0697], ["Y", "2e", 0.6699, 0.25, 0.7188], ["Y", "2e", 0.9509, 0.25, 0.3851], ["S", "2e", 0.1321, 0.25, 0.9682], ["S", "2e", 0.1809, 0.25, 0.3176], ["S", "2e", 0.2318, 0.25, 0.6266], ["S", "2e", 0.448, 0.25, 0.9249], ["S", "2e", 0.4926, 0.25, 0.2315], ["S", "2e", 0.5486, 0.25, 0.5757], ["S", "2e", 0.7888, 0.25, 0.8699], ["S", "2e", 0.8625, 0.25, 0.2188], ["S", "2e", 0.8851, 0.25, 0.5334]], "relaxed_in": "HSEsol", "starting_structure": "a measured one from the Crystallography Open Database", "before_relaxation": {"space_group": "P2_1/m", "cell": {"a": 10.174, "b": 4.011, "c": 17.523, "beta": 98.6}, "sites": [["Y", "2e", 0.0132, 0.25, 0.102], ["Y", "2e", 0.3111, 0.25, 0.4797], ["Y", "2e", 0.3131, 0.25, 0.7798], ["Y", "2e", 0.375, 0.25, 0.0699], ["Y", "2e", 0.6711, 0.25, 0.719], ["Y", "2e", 0.9507, 0.25, 0.3847], ["S", "2e", 0.1337, 0.25, 0.9683], ["S", "2e", 0.1794, 0.25, 0.3155], ["S", "2e", 0.2326, 0.25, 0.6269], ["S", "2e", 0.4486, 0.25, 0.9243], ["S", "2e", 0.4923, 0.25, 0.232], ["S", "2e", 0.5495, 0.25, 0.5758], ["S", "2e", 0.7891, 0.25, 0.8698], ["S", "2e", 0.8629, 0.25, 0.2183], ["S", "2e", 0.8847, 0.25, 0.5333]]}}, "values": {"volume_Å3_per_atom": 23.14, "density_g_per_cm3": 3.93, "formation_energy_eV_per_atom": -2.368, "band_gap_eV": 2.22, "least_direct_gap_eV": 2.22, "magnetic_order": "none"}, "measured": ["Measured at 293 K: a = 10.174 Å, b = 4.011 Å, c = 17.523 Å and β = 98.60° (European Journal of Solid State and Inorganic Chemistry 29, 1015, 1992; COD 4030479). The relaxed volume is 1.8% smaller. In the measured cell, the relaxed fractional coordinates put every atom within 0.04 Å of its measured place."], "notes_on_the_results": {"notes": ["Relaxed Y₂S₃: space group P2_1/m, 30 atoms in the primitive cell, 23.14 Å³ per atom, 3.93 g/cm³", "Neighbours: Y1 and Y3 have 6 S at 2.66 to 2.83 Å [YS₆ octahedron, angles 76 to 109°]. Y2, Y4 and Y6 have 7 S at 2.67 to 2.92 Å. Y5 has 6 S at 2.61 to 2.80 Å [YS₆ octahedron, angles 84 to 98°]. S1, S2, S3 and S8 have 4 Y at 2.64 to 2.92 Å. S4 and S6 have 4 Y at 2.61 to 2.73 Å. S5 and S7 have 5 Y at 2.72 to 2.89 Å. S9 has 5 Y (1 at 2.76, 2 at 2.80 and 2 at 2.83 Å). The shortest Y–Y distance is 3.76 Å.", "Formation energy: −2.368 eV per atom, from hcp Y (space group P6_3/mmc, ferromagnetic in the lowest state that our search found in HSEsol, unlike the real metal) and orthorhombic S₈ (space group Fddd).", "Magnetism: no moments.", "r²SCAN had relaxed the crystal to 23.92 Å³ per atom.", "Band gap (HSEsol): 2.22 eV, direct, at Γ. On this structure r²SCAN's gap is 1.81 eV, and direct."]}, "run_times": {"this_calculation": ["r²SCAN single point, 3 runs (30 atoms): from 9 s to 15 s (both of those: 60 k-points) on 16 vCPUs (AMD EPYC), summing to 38 s.", "r²SCAN single point (30 atoms, 10 k-points): 10 s on 4 vCPUs (AMD EPYC).", "r²SCAN relaxation (30 atoms, 16 k-points, 6 steps): 13 s on 16 vCPUs (AMD EPYC).", "HSEsol relaxation (30 atoms, 10 k-points, 6 steps): 29 min on 32 vCPUs (AMD EPYC).", "r²SCAN single point with band energies, 2 runs (30 atoms, 16 k-points): 10 s (bands at 5 k-points) and 42 s (bands at 52 k-points) on 16 vCPUs.", "HSEsol single point (30 atoms, 18 k-points): 94 s on 32 vCPUs (AMD EPYC).", "Together these used 17 vCPU-hours."]}}